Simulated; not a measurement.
{"series": "Ions by the loss of Ph from MPh2, in the gas", "what_changes": "the central atom, M", "about": "These values are gathered from the members' own records, and the series may have further members that aren't given here. A pair of members is compared in the methods that have both. The methods disagree on it if two put it in opposite orders, each by more than any stated margin, and it's otherwise too close to tell if one is within that margin. Signs are counted likewise. A percentage is null where the mean size is within the margin. Agreement between methods doesn't show that they're right.", "quantities": [{"quantity": "the threshold at 0 K of dissociative attachment, with the electron on what is lost, in eV", "methods_and_checks": ["A threshold is the least energy that an electron has to bring for the parts at rest, with no barrier or resonance calculated, and a negative one means that the step gives out energy. Single points in PySCF, in a triple-zeta basis with diffuse functions (quadruple zeta for CCSD(T)), on ωB97X-D3(BJ) structures, with a shared spin–orbit shift and, unless the value is vertical, zero-point energy. A member may never have been made. Each ion has the lowest form that any start reached. Other isomers weren't searched for, and may lie lower. Thresholds of attachment aren't checked against measurements."], "members": [{"member": "e⁻ + MgPh2 → MgPh + Ph⁻", "ωB97M-V": 2.03, "PBE0-D3(BJ)": 1.96, "r²SCAN-D4": 1.9, "B2GP-PLYP-D3(BJ)": 2.03}, {"member": "e⁻ + ZnPh2 → ZnPh + Ph⁻", "ωB97M-V": 2.45, "PBE0-D3(BJ)": 2.5, "r²SCAN-D4": 2.45, "B2GP-PLYP-D3(BJ)": 2.54}, {"member": "e⁻ + BiPh2 → BiPh + Ph⁻", "ωB97M-V": 1.15, "PBE0-D3(BJ)": 1.29, "r²SCAN-D4": 1.2, "B2GP-PLYP-D3(BJ)": 1.26}, {"member": "e⁻ + SePh2 → SePh + Ph⁻", "ωB97M-V": 1.92, "PBE0-D3(BJ)": 2.09, "r²SCAN-D4": 1.99, "B2GP-PLYP-D3(BJ)": 2.11}, {"member": "e⁻ + TePh2 → TePh + Ph⁻", "ωB97M-V": 1.53, "PBE0-D3(BJ)": 1.71, "r²SCAN-D4": 1.61, "B2GP-PLYP-D3(BJ)": 1.72}], "agreement": {"margin": 0.05, "all methods": {"on_each_member's_sign": {"agree": 5, "disagree": 0}, "on_each_pair's_order": {"agree": 9, "disagree": 1}}, "PBE0-D3(BJ) against ωB97M-V": {"on_each_member's_sign": {"agree": 5, "disagree": 0}, "on_each_pair's_order": {"agree": 9, "disagree": 1}, "mean_difference": 0.094, "mean_absolute_difference_as_percent_of_the_mean_size": 6.7, "mean_absolute_difference_in_changes_between_members_as_percent_of_their_mean_size": 20.0}, "r²SCAN-D4 against ωB97M-V": {"on_each_member's_sign": {"agree": 5, "disagree": 0}, "on_each_pair's_order": {"agree": 9, "disagree": 1}, "mean_difference": 0.014, "mean_absolute_difference_as_percent_of_the_mean_size": 3.6, "mean_absolute_difference_in_changes_between_members_as_percent_of_their_mean_size": 15.8}, "B2GP-PLYP-D3(BJ) against ωB97M-V": {"on_each_member's_sign": {"agree": 5, "disagree": 0}, "on_each_pair's_order": {"agree": 9, "disagree": 1}, "mean_difference": 0.116, "mean_absolute_difference_as_percent_of_the_mean_size": 6.4, "mean_absolute_difference_in_changes_between_members_as_percent_of_their_mean_size": 15.5}}}, {"quantity": "the threshold at 0 K of dissociative ionisation, in eV", "methods_and_checks": ["A threshold is the least energy that an electron has to bring for the parts at rest, with no barrier or resonance calculated, and a negative one means that the step gives out energy. Single points in PySCF, in a triple-zeta basis with diffuse functions (quadruple zeta for CCSD(T)), on ωB97X-D3(BJ) structures, with a shared spin–orbit shift and, unless the value is vertical, zero-point energy. A member may never have been made. Each ion has the lowest form that any start reached. Other isomers weren't searched for, and may lie lower. The check that follows covers only the members that are marked as within it. On 16 measured thresholds of dissociative ionisation (of halomethanes, three hydrides and three carbonyls), ωB97M-V is off by a mean of 0.25 eV (2.1%), which passes the limit of 3% that was set beforehand, as do its trends."], "members": [{"member": "e⁻ + MgPh2 → MgPh⁺ + Ph + 2 e⁻", "ωB97M-V": 9.68, "PBE0-D3(BJ)": 9.53, "r²SCAN-D4": 9.43, "B2GP-PLYP-D3(BJ)": 9.66}, {"member": "e⁻ + ZnPh2 → ZnPh⁺ + Ph + 2 e⁻", "ωB97M-V": 10.68, "PBE0-D3(BJ)": 10.51, "r²SCAN-D4": 10.48, "B2GP-PLYP-D3(BJ)": 10.66}, {"member": "e⁻ + BiPh2 → BiPh⁺ + Ph + 2 e⁻", "ωB97M-V": 9.53, "PBE0-D3(BJ)": 9.43, "r²SCAN-D4": 9.33, "B2GP-PLYP-D3(BJ)": 9.47}, {"member": "e⁻ + SePh2 → SePh⁺ + Ph + 2 e⁻", "ωB97M-V": 11.29, "PBE0-D3(BJ)": 11.15, "r²SCAN-D4": 10.95, "B2GP-PLYP-D3(BJ)": 11.36}, {"member": "e⁻ + TePh2 → TePh⁺ + Ph + 2 e⁻", "ωB97M-V": 10.62, "PBE0-D3(BJ)": 10.48, "r²SCAN-D4": 10.27, "B2GP-PLYP-D3(BJ)": 10.67}], "agreement": {"margin": 0.05, "all methods": {"on_each_member's_sign": {"agree": 5, "disagree": 0}, "on_each_pair's_order": {"agree": 9, "disagree": 0, "too_close_to_tell": 1}}, "PBE0-D3(BJ) against ωB97M-V": {"on_each_member's_sign": {"agree": 5, "disagree": 0}, "on_each_pair's_order": {"agree": 9, "disagree": 0, "too_close_to_tell": 1}, "mean_difference": -0.14, "mean_absolute_difference_as_percent_of_the_mean_size": 1.4, "mean_absolute_difference_in_changes_between_members_as_percent_of_their_mean_size": 3.3}, "r²SCAN-D4 against ωB97M-V": {"on_each_member's_sign": {"agree": 5, "disagree": 0}, "on_each_pair's_order": {"agree": 10, "disagree": 0}, "mean_difference": -0.268, "mean_absolute_difference_as_percent_of_the_mean_size": 2.6, "mean_absolute_difference_in_changes_between_members_as_percent_of_their_mean_size": 9.7}, "B2GP-PLYP-D3(BJ) against ωB97M-V": {"on_each_member's_sign": {"agree": 5, "disagree": 0}, "on_each_pair's_order": {"agree": 9, "disagree": 0, "too_close_to_tell": 1}, "mean_difference": 0.004, "mean_absolute_difference_as_percent_of_the_mean_size": 0.4, "mean_absolute_difference_in_changes_between_members_as_percent_of_their_mean_size": 7.3}}}, {"quantity": "the threshold at 0 K of dissociative attachment, with the electron on what remains, in eV", "methods_and_checks": ["A threshold is the least energy that an electron has to bring for the parts at rest, with no barrier or resonance calculated, and a negative one means that the step gives out energy. Single points in PySCF, in a triple-zeta basis with diffuse functions (quadruple zeta for CCSD(T)), on ωB97X-D3(BJ) structures, with a shared spin–orbit shift and, unless the value is vertical, zero-point energy. A member may never have been made. Each ion has the lowest form that any start reached. Other isomers weren't searched for, and may lie lower. Thresholds of attachment aren't checked against measurements."], "members": [{"member": "e⁻ + MgPh2 → MgPh⁻ + Ph", "ωB97M-V": 1.97, "PBE0-D3(BJ)": 1.79, "r²SCAN-D4": 1.73, "B2GP-PLYP-D3(BJ)": 2.03}, {"member": "e⁻ + ZnPh2 → ZnPh⁻ + Ph", "ωB97M-V": 2.4, "PBE0-D3(BJ)": 2.32, "r²SCAN-D4": 2.24, "B2GP-PLYP-D3(BJ)": 2.48}, {"member": "e⁻ + BiPh2 → BiPh⁻ + Ph", "ωB97M-V": 0.91, "PBE0-D3(BJ)": 0.92, "r²SCAN-D4": 0.79, "B2GP-PLYP-D3(BJ)": 1.03}, {"member": "e⁻ + SePh2 → SePh⁻ + Ph", "ωB97M-V": 0.87, "PBE0-D3(BJ)": 0.84, "r²SCAN-D4": 0.64, "B2GP-PLYP-D3(BJ)": 0.93}, {"member": "e⁻ + TePh2 → TePh⁻ + Ph", "ωB97M-V": 0.62, "PBE0-D3(BJ)": 0.6, "r²SCAN-D4": 0.41, "B2GP-PLYP-D3(BJ)": 0.72}], "agreement": {"margin": 0.05, "all methods": {"on_each_member's_sign": {"agree": 5, "disagree": 0}, "on_each_pair's_order": {"agree": 9, "disagree": 0, "too_close_to_tell": 1}}, "PBE0-D3(BJ) against ωB97M-V": {"on_each_member's_sign": {"agree": 5, "disagree": 0}, "on_each_pair's_order": {"agree": 9, "disagree": 0, "too_close_to_tell": 1}, "mean_difference": -0.06, "mean_absolute_difference_as_percent_of_the_mean_size": 4.7, "mean_absolute_difference_in_changes_between_members_as_percent_of_their_mean_size": 9.4}, "r²SCAN-D4 against ωB97M-V": {"on_each_member's_sign": {"agree": 5, "disagree": 0}, "on_each_pair's_order": {"agree": 9, "disagree": 0, "too_close_to_tell": 1}, "mean_difference": -0.192, "mean_absolute_difference_as_percent_of_the_mean_size": 14.2, "mean_absolute_difference_in_changes_between_members_as_percent_of_their_mean_size": 6.7}, "B2GP-PLYP-D3(BJ) against ωB97M-V": {"on_each_member's_sign": {"agree": 5, "disagree": 0}, "on_each_pair's_order": {"agree": 9, "disagree": 0, "too_close_to_tell": 1}, "mean_difference": 0.084, "mean_absolute_difference_as_percent_of_the_mean_size": 6.2, "mean_absolute_difference_in_changes_between_members_as_percent_of_their_mean_size": 3.4}}}]}